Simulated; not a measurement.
{"material": "amorphous SiO₂/largely crystalline HfO₂ with an oxide layer of 50% Ge and 50% Nb", "family": "dipole layers between amorphous silica and largely crystalline hafnia", "design": {"dopant": "Nb", "codopant": "Ge", "share": 50}, "added_cations_1e14_per_cm2": {"Ge": 3.63, "Nb": 3.63}, "method": "Learned potentials made this structure. NEP89 quenched the two films, and PET-MAD relaxed them, and then, with every mass set to 25 u, melted the middle of the stack at 5000 K, held it at 3200 K for 4.5 ps, cooled it to 1400 K in 9 ps and then to 100 K, and relaxed it. r²SCAN at 500 eV (PAW, Γ point, dipole correction) then relaxed it for up to 12 steps, towards 0.12 eV/Å. Atoms tagged 0 stayed where the potentials put them, and those tagged 2 moved as one body. The undoped stacks' and crystalline oxides' values were calculated beforehand in the DFT code, with the same PAW files. A threshold shift is the vacuum step of a blank, which is the same stack with a layer of HfO₂, less this stack's.", "check_against_measurements": "This method missed its check: for six elements, differences between mean shifts were 0.32 V off, where 0.25 was allowed and predicting no change gives 0.44. That supports a large change's direction, and not its size. The other quantities are unchecked. No measured shift was compared for Ge. No measured shift was compared for Nb.", "limits": "There is no silicon channel, gate metal or fixed charge, and the layer was put at the interface by hand. The potentials have no explicit long-range electrostatics. PET-MAD's energies favour large dipoles more than r²SCAN's do, so it probably exaggerates differences between layers. The slab's free faces can set its gap. The melt's height is fixed by an assumed volume for each oxide, which the added thickness mostly repeats.", "note": "This is one small glass. Its step scatters from glass to glass by 0.6 to 1.2 V, depending on the layer, so only the mean of many is a prediction. A state's shares are as the DFT code divides it among the atoms, and another division would give other shares.", "zero_of_the_shifts": "The blank only adds HfO₂ to HfO₂, which should shift nothing, yet its vacuum step lies 0.26 ± 0.05 V from that of the stack with no layer, for an unknown cause. So the zero of these shifts is unsure by about that much, and those from the blank were mostly more negative than the measured ones. This layer's mean shift is negative from the blank and positive from the stack with no layer, so the calculation doesn't show which way it moves a threshold.", "threshold_shift_of_all_cells_V": {"mean": -0.135, "standard_error": 0.064, "cells": 125, "mean_from_the_stack_with_no_layer": 0.124}, "r2SCAN": {"vacuum_step_hafnia_less_silica_eV": -0.907, "slab_gap_eV": 3.277, "highest_filled_state_shares": {"Si": 0.0, "O": 0.95, "Hf": 0.05, "Ge": 0.0, "Nb": 0.0}, "lowest_empty_state_shares": {"Si": 0.01, "O": 0.31, "Hf": 0.01, "Ge": 0.02, "Nb": 0.64}, "threshold_shift_V": -0.334, "largest_force_left_eV_per_angstrom": 0.098, "dopants": {"Ge": {"effective_coordination_number": 4.09, "oxygen_bond_angstrom": 1.765, "share_of_its_oxygens_on_Si": 0.47, "share_of_its_oxygens_on_Hf": 0.33}, "Nb": {"effective_coordination_number": 4.53, "oxygen_bond_angstrom": 1.897, "share_of_its_oxygens_on_Si": 0.12, "share_of_its_oxygens_on_Hf": 0.71}}, "Si_O_Si_bridges": 41, "oxygens_on_one_Si": 15, "O_O_bonds": 0}, "structure_from_the_learned_potentials": {"cell_angstrom": [10.5, 10.5, 30.0], "elements": "Si Si O O O O Si Si O Si Si Si O O Si O O O O O Si Si Si O Si Si O O Si Si O Si O O O O O Si Si O O O O O O O O O O O Si O Si O O O Si O O O Si O O O O O O O O Si Si O O O O O Hf Hf Hf O O O Hf O O O O O Hf O Hf O Hf O O O O Hf O O Hf O Hf Hf Hf O O Hf Hf O Hf O O O O O Hf O O O O O Hf Hf Hf O Hf O Hf O O O O O O Hf O O O O O Hf O Hf Ge O Ge Nb O O Ge O O Nb Nb O O O O O O O O Ge Nb O O O O O", "tags": "11101110100010000010101010011111000100001110011001001010010111100110010111211111121212222121212112221222111211222212111221212112221111222222112111111111111111111111111111", "positions_angstrom": [[0.238, 0.461, 11.19], [8.169, 1.001, 9.456], [1.943, 5.722, 9.843], [2.651, 1.291, 7.489], [4.623, 0.209, 16.39], [7.019, 0.683, 15.79], [4.052, 9.068, 12.89], [8.625, 1.405, 6.379], [6.582, 4.214, 11.583], [2.862, 2.906, 7.419], [1.826, 6.92, 8.772], [10.411, 3.842, 6.33], [5.913, 6.671, 12.084], [6.499, 3.457, 7.653], [7.624, 4.631, 7.697], [4.256, 3.054, 6.498], [7.015, 5.874, 6.873], [8.949, 10.359, 5.957], [3.379, 10.206, 13.874], [7.37, 8.236, 5.831], [9.534, 3.234, 15.269], [3.783, 0.12, 7.526], [3.025, 4.56, 10.165], [3.461, 9.398, 6.495], [5.938, 0.966, 16.945], [7.291, 8.768, 9.037], [8.755, 1.414, 8.023], [0.739, 4.265, 13.062], [10.132, 3.215, 12.464], [7.794, 3.901, 10.556], [9.133, 2.141, 16.392], [5.337, 5.209, 11.815], [2.096, 7.242, 5.626], [6.136, 8.044, 8.147], [7.091, 1.838, 5.893], [2.376, 5.487, 14.237], [9.135, 4.276, 7.242], [0.604, 6.722, 6.113], [6.324, 7.329, 6.684], [3.176, 3.6, 8.878], [0.353, 1.945, 11.804], [7.514, 8.095, 10.465], [7.589, 2.341, 10.139], [7.843, 4.937, 9.26], [9.776, 2.42, 5.748], [5.612, 9.414, 12.475], [1.636, 8.338, 9.519], [1.421, 3.504, 6.913], [3.222, 7.095, 7.949], [9.301, 7.352, 15.205], [3.409, 7.758, 6.471], [8.639, 8.682, 8.078], [1.948, 2.561, 15.53], [4.869, 7.239, 5.962], [3.266, 9.042, 11.471], [10.0, 7.893, 5.848], [8.78, 8.806, 6.43], [1.598, 0.263, 10.343], [7.026, 10.352, 9.285], [0.642, 3.552, 15.567], [2.569, 4.212, 13.145], [4.323, 4.803, 13.07], [2.607, 3.803, 11.538], [5.224, 0.85, 7.302], [3.758, 9.966, 8.987], [9.181, 3.99, 11.407], [4.464, 5.24, 10.454], [0.204, 5.249, 5.493], [0.657, 6.54, 7.731], [2.606, 9.525, 10.075], [5.748, 2.313, 6.781], [9.384, 0.378, 10.32], [1.027, 2.528, 20.789], [1.24, 8.697, 15.22], [7.946, 2.508, 24.502], [2.55, 2.544, 17.04], [7.686, 6.093, 19.235], [7.476, 2.808, 19.174], [5.091, 7.674, 20.392], [9.461, 10.245, 14.668], [4.33, 4.914, 16.587], [2.696, 6.012, 24.496], [10.38, 7.658, 20.337], [10.387, 2.511, 24.445], [6.305, 7.889, 18.729], [7.948, 6.006, 24.497], [2.689, 9.512, 24.499], [10.341, 7.763, 22.488], [9.092, 7.76, 24.074], [1.206, 8.104, 18.517], [6.505, 9.508, 22.974], [1.053, 6.028, 20.816], [9.093, 0.757, 24.077], [8.898, 9.728, 17.268], [7.618, 4.254, 22.685], [6.423, 6.294, 20.846], [6.061, 2.395, 17.643], [3.839, 0.759, 24.075], [5.091, 0.758, 22.49], [7.62, 0.755, 22.689], [7.9, 9.411, 18.944], [5.092, 7.757, 22.488], [3.839, 7.76, 24.072], [3.842, 4.26, 24.076], [9.921, 0.971, 20.435], [6.215, 9.493, 20.824], [8.951, 7.643, 18.843], [1.256, 6.012, 22.969], [4.822, 8.872, 17.298], [3.267, 1.035, 19.681], [6.506, 6.006, 22.973], [7.619, 7.759, 22.687], [5.091, 4.258, 22.492], [10.343, 0.759, 22.489], [1.22, 9.414, 20.821], [10.388, 6.012, 24.442], [0.3, 5.788, 14.725], [6.198, 2.226, 20.651], [6.273, 8.21, 16.062], [2.369, 7.763, 22.68], [2.371, 0.762, 22.683], [3.999, 9.11, 19.308], [6.505, 2.505, 22.975], [4.238, 6.12, 14.871], [1.253, 9.512, 22.969], [7.457, 5.959, 17.183], [5.108, 0.635, 20.325], [10.383, 9.512, 24.444], [1.256, 2.511, 22.971], [2.694, 2.512, 24.5], [0.764, 0.914, 18.805], [0.314, 7.123, 13.205], [9.074, 6.062, 20.733], [3.478, 3.603, 19.424], [5.13, 9.508, 24.442], [9.093, 4.256, 24.072], [5.136, 2.508, 24.448], [5.138, 6.012, 24.448], [7.941, 9.508, 24.507], [2.37, 4.261, 22.685], [6.203, 4.531, 19.029], [10.208, 4.38, 20.407], [10.342, 4.257, 22.486], [2.099, 9.884, 19.125], [8.724, 0.434, 16.055], [8.728, 4.356, 18.895], [1.742, 7.798, 16.81], [4.488, 4.791, 18.413], [8.088, 8.271, 13.106], [6.067, 10.459, 18.327], [2.343, 10.1, 15.272], [0.112, 9.768, 12.292], [8.948, 2.699, 20.742], [7.484, 6.802, 15.631], [1.942, 2.613, 18.905], [8.325, 0.971, 19.093], [1.035, 6.267, 16.483], [2.811, 2.965, 14.218], [1.409, 1.046, 15.3], [9.33, 2.634, 13.77], [2.591, 9.63, 17.036], [9.041, 4.77, 15.201], [6.243, 5.864, 14.636], [6.74, 8.166, 12.015], [9.865, 8.657, 13.655], [9.191, 9.527, 20.504], [0.831, 4.016, 18.701], [4.031, 6.387, 19.215], [3.537, 7.452, 16.475], [4.008, 7.715, 13.736]]}, "structure_after_r2SCAN": {"cell_angstrom": [10.5, 10.5, 30.0], "elements": "Si Si O O O O Si Si O Si Si Si O O Si O O O O O Si Si Si O Si Si O O Si Si O Si O O O O O Si Si O O O O O O O O O O O Si O Si O O O Si O O O Si O O O O O O O O Si Si O O O O O Hf Hf Hf O O O Hf O O O O O Hf O Hf O Hf O O O O Hf O O Hf O Hf Hf Hf O O Hf Hf O Hf O O O O O Hf O O O O O Hf Hf Hf O Hf O Hf O O O O O O Hf O O O O O Hf O Hf Ge O Ge Nb O O Ge O O Nb Nb O O O O O O O O Ge Nb O O O O O", "tags": "11101110100010000010101010011111000100001110011001001010010111100110010111211111121212222121212112221222111211222212111221212112221111222222112111111111111111111111111111", "positions_angstrom": [[0.253, 0.505, 11.151], [8.142, 1.027, 9.456], [1.982, 5.736, 9.848], [2.651, 1.291, 7.489], [4.712, 0.466, 16.344], [7.05, 1.004, 15.63], [4.093, 9.199, 12.826], [8.625, 1.405, 6.379], [6.683, 4.332, 11.618], [2.862, 2.906, 7.419], [1.826, 6.92, 8.772], [10.411, 3.842, 6.33], [5.808, 6.808, 11.912], [6.499, 3.457, 7.653], [7.624, 4.631, 7.697], [4.256, 3.054, 6.498], [7.015, 5.874, 6.873], [8.949, 10.359, 5.957], [3.428, 10.378, 13.773], [7.37, 8.236, 5.831], [9.588, 3.403, 15.201], [3.783, 0.12, 7.526], [3.074, 4.578, 10.137], [3.461, 9.398, 6.495], [6.021, 1.262, 16.844], [7.291, 8.768, 9.037], [8.755, 1.414, 8.023], [0.798, 4.338, 12.982], [10.205, 3.26, 12.415], [7.822, 3.912, 10.55], [9.177, 2.324, 16.33], [5.386, 5.28, 11.747], [2.096, 7.242, 5.626], [6.136, 8.044, 8.147], [7.091, 1.838, 5.893], [2.438, 5.601, 14.133], [9.135, 4.276, 7.242], [0.604, 6.722, 6.113], [6.324, 7.329, 6.684], [3.176, 3.6, 8.878], [0.429, 1.952, 11.831], [7.59, 8.146, 10.48], [7.531, 2.366, 10.125], [7.843, 4.937, 9.26], [9.776, 2.42, 5.748], [5.656, 9.516, 12.4], [1.628, 8.343, 9.51], [1.421, 3.504, 6.913], [3.222, 7.095, 7.949], [9.446, 7.499, 15.193], [3.409, 7.758, 6.471], [8.639, 8.682, 8.078], [1.993, 2.686, 15.447], [4.869, 7.239, 5.962], [3.259, 9.114, 11.443], [10.0, 7.893, 5.848], [8.78, 8.806, 6.43], [1.576, 0.297, 10.252], [7.026, 10.352, 9.285], [0.701, 3.702, 15.505], [2.626, 4.299, 13.081], [4.377, 4.891, 13.0], [2.672, 3.825, 11.505], [5.224, 0.85, 7.302], [3.758, 9.966, 8.987], [9.256, 3.962, 11.312], [4.544, 5.199, 10.369], [0.204, 5.249, 5.493], [0.657, 6.54, 7.731], [2.584, 9.548, 10.047], [5.748, 2.313, 6.781], [9.364, 0.464, 10.34], [1.31, 2.776, 20.622], [1.26, 8.844, 15.075], [8.246, 2.785, 24.316], [2.682, 2.657, 16.902], [7.953, 6.348, 19.032], [7.802, 3.069, 18.975], [5.332, 7.906, 20.202], [9.411, 10.391, 14.467], [4.511, 5.065, 16.454], [2.997, 6.289, 24.31], [10.618, 7.931, 20.161], [10.688, 2.788, 24.259], [6.504, 8.172, 18.533], [8.248, 6.283, 24.311], [2.99, 9.788, 24.313], [10.642, 8.04, 22.302], [9.393, 8.037, 23.888], [1.389, 8.317, 18.389], [6.806, 9.784, 22.788], [1.325, 6.309, 20.639], [9.394, 1.034, 23.891], [8.928, 9.938, 17.064], [7.919, 4.531, 22.499], [6.734, 6.607, 20.657], [6.154, 2.691, 17.559], [4.14, 1.036, 23.889], [5.392, 1.035, 22.304], [7.921, 1.032, 22.503], [8.08, 9.667, 18.825], [5.393, 8.034, 22.302], [4.14, 8.038, 23.886], [4.143, 4.537, 23.89], [10.17, 1.205, 20.266], [6.466, 9.769, 20.627], [9.167, 7.929, 18.679], [1.557, 6.29, 22.783], [4.994, 9.099, 17.124], [3.51, 1.224, 19.525], [6.806, 6.284, 22.788], [7.92, 8.036, 22.501], [5.392, 4.535, 22.306], [10.644, 1.036, 22.303], [1.471, 9.684, 20.642], [10.689, 6.289, 24.256], [0.39, 5.912, 14.668], [6.525, 2.48, 20.478], [6.402, 8.477, 15.832], [2.67, 8.04, 22.494], [2.672, 1.039, 22.497], [4.174, 9.261, 19.1], [6.806, 2.782, 22.789], [4.308, 6.24, 14.774], [1.554, 9.789, 22.783], [7.48, 6.224, 17.0], [5.391, 0.941, 20.154], [10.684, 9.789, 24.258], [1.557, 2.788, 22.785], [2.995, 2.788, 24.314], [0.993, 1.156, 18.652], [0.325, 7.181, 13.107], [9.35, 6.311, 20.534], [3.831, 3.721, 19.263], [5.431, 9.784, 24.256], [9.394, 4.533, 23.886], [5.437, 2.784, 24.262], [5.439, 6.288, 24.262], [8.242, 9.785, 24.321], [2.671, 4.538, 22.499], [6.538, 4.753, 18.967], [10.507, 4.666, 20.208], [10.643, 4.534, 22.3], [2.33, 10.119, 18.94], [8.737, 0.638, 15.86], [9.045, 4.637, 18.65], [1.894, 7.964, 16.694], [4.832, 4.916, 18.263], [8.055, 8.203, 13.182], [6.254, 10.745, 18.193], [2.326, 10.265, 15.109], [0.147, 9.774, 12.209], [9.239, 2.984, 20.522], [7.555, 7.037, 15.424], [2.212, 2.829, 18.796], [8.573, 1.2, 18.939], [1.193, 6.428, 16.384], [2.877, 3.07, 14.154], [1.379, 1.202, 15.18], [9.369, 2.758, 13.728], [2.671, 9.808, 16.831], [9.106, 4.934, 15.108], [6.31, 6.072, 14.458], [6.763, 8.222, 12.008], [9.91, 8.717, 13.611], [9.432, 9.782, 20.355], [1.189, 4.296, 18.557], [4.365, 6.5, 19.066], [3.683, 7.627, 16.391], [4.038, 7.873, 13.702]]}, "run_times": ["melt and quench of 2 cells with the learned potential PET-MAD, 64 runs (170 atoms): 2,487 to 5,472 s each on 4 vCPUs (AMD EPYC, Intel Xeon).", "r²SCAN relaxation, 128 runs (170 atoms): 121 to 1,749 s each on 16 vCPUs (AMD EPYC, Intel Xeon).", "HSE06 single point, 4 runs (170 atoms): 461 to 986 s each on 16 vCPUs (AMD EPYC, Intel Xeon)."]}